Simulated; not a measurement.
{"formula": "CsGd2CuTeS3", "space_group": "Cmcm", "property": "Mössbauer parameters", "of": {"nucleus": "155Gd"}, "method": {"name": "r²SCAN+rVV10", "program": "dft", "known_error": "In our tests its isomer shifts missed 17 measured ones by 0.02 mm/s on average, of a range of 0.7."}, "notes": ["The parameters are for atoms at rest. Velocities are for the γ ray of 86.5 keV. The coupling is eQVzz, for the ground level's tabulated quadrupole moment Q of +1270 mb (Stone, IAEA, INDC(NDS)-0833, 2021).", "The isomer shift is against a source in SmPd₃, from the density at the nucleus by a straight line that is fitted to the measured shifts of 17 sites. Thirteen of those sites are in closely related silicides, and none is in an oxide. In our tests on three metals, Vzz was 0.4 to 1.6 times the measured one.", "Spin–orbit coupling is left out, which can move the gradients at and beside Gd and Te. In our tests it moved some heavy elements' by next to nothing, and Bi's in Bi₂Se₃ by over half.", "The gradients are those of the magnetic state, whose order, uneven filling of the orbitals or slight distortion can give a site a gradient or an asymmetry that the structure's symmetry forbids.", "The remaining notes are on the crystal's structure and ground state.", "The gap in r²SCAN+rVV10 is typically 20 to 30% too narrow, by our tests.", "r²SCAN+rVV10 can choose the wrong magnetic order, or give one to a crystal that really has none."], "structure": {"cell": {"a": 4.146, "b": 14.651, "c": 14.036}, "sites": [["Cs", "4c", 0, 0.0972, 0.25], ["Gd", "8f", 0, 0.352, 0.0664], ["Cu", "4c", 0, 0.8249, 0.25], ["Te", "4a", 0, 0, 0], ["S", "4c", 0, 0.4064, 0.25], ["S", "8f", 0, 0.2616, 0.6094]], "relaxed_in": "r²SCAN+rVV10", "starting_structure": "a calculated one from the Open Quantum Materials Database"}, "values": {"sites": {"Gd": {"isomer_shift_mm_per_s": 0.54, "quadrupole_coupling_mm_per_s": 2.33, "Vzz_1e21_V_per_m2": 5.29, "asymmetry": 0.71, "Vzz_axis": "at 84° to its shortest bond (to S)"}}}, "ground_state": {"method": "r²SCAN+rVV10", "program": "dft", "energy_above_hull_meV_per_atom": 0, "magnetic_order": "antiferromagnetic"}, "notes_on_the_results": {"notes": ["No hyperfine field is given, since in our tests at Eu and Gd its contact part was 3 to 8 times the whole measured field."]}, "run_times": {"this_property": ["r²SCAN+rVV10 single point with electric field gradients (16 atoms, 96 k-points, spin-polarised): 3.3 min on 16 vCPUs (Intel Xeon)."]}}